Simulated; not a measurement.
{"formula": "Ba5GaAl5", "space_group": "P-6m2", "property": "orbital make-up of the electronic states", "method": {"name": "r²SCAN, with Löwdin's projections of the states", "program": "our DFT code", "known_error": "In our tests on 61 crystals, our DFT code and VASP agreed within 0.05 eV on a centre and 1 point on a share nine times in ten, but another choice of orbitals often changes a share by 10 to 60% of itself, and typically moves a centre by 0.1 eV, or by 0.3 for an early metal's d and 0.7 for a metal's p."}, "notes": ["Our DFT code projects the states on free atoms' orbitals, made orthogonal by Löwdin's method, and our own script averages over energy, so counts and shares are approximate.", "A shell's centre is the mean energy of the middle 80% of its filled states, over all its element's atoms, and its marks are the means around their 10% and 90% points. Its count includes its share of the bonds, so a formally empty shell has one too.", "Energies are from the Fermi level, and states are counted down to −17 eV. A shell may have gaps between its marks, so its centre is a mean and needn't be a level. Weight in a distant band can pull a mark far out, and the centre too.", "Densities of states are of both spins, and are converged to about 5%, except beside narrow peaks and in dips. Those at the Fermi level are averaged over about 0.1 eV, so beside a steep edge they take in its tail.", "The rest of the states lies in shells that aren't named, such as most elements' outer s, or in no orbital, as between the atoms. Most metals' empty p shells aren't projected on, so their neighbours' counts and shares take in part of that weight.", "The empty d shell of Ba is projected on for the shares, and not for the counts.", "The d shell of Ba is wide enough to take in part of the neighbours' states, so its weight at the Fermi level can be too high.", "These states are calculated without spin–orbit coupling, which would split Ba 5p.", "The remaining notes are on the crystal's structure and ground state.", "r²SCAN can give a metal moments that are too large, or that the real one lacks, and can choose the wrong order."], "caution": "The crystal's structure or ground state is in some doubt; see the notes after the results.", "structure": {"cell": {"a": 6.019, "c": 11.312}, "sites": [["Ba", "1a", 0, 0, 0], ["Ba", "2h", "1/3", "2/3", 0.3283], ["Ba", "2i", "2/3", "1/3", 0.2056], ["Ga", "1c", "1/3", "2/3", 0], ["Al", "2g", 0, 0, 0.324], ["Al", "3k", 0.8236, 0.1764, 0.5]], "relaxed_in": "r²SCAN", "starting_structure": "a calculated one from the Alexandria database"}, "values": {"filled_shells": {"Ba 5p": {"electrons_per_atom": 6.0, "centre_eV": -14.12, "lower_mark_eV": -14.7, "upper_mark_eV": -13.7}, "Ga 4s": {"electrons_per_atom": 1.7, "centre_eV": -5.22, "lower_mark_eV": -5.7, "upper_mark_eV": -4.7}, "Ga 4p": {"electrons_per_atom": 3.2, "centre_eV": -0.6, "lower_mark_eV": -2.2, "upper_mark_eV": -0.1}, "Al 3p": {"electrons_per_atom": 2.6, "centre_eV": -2.21, "lower_mark_eV": -6.9, "upper_mark_eV": -0.5}}, "states_at_the_fermi_level_per_eV_per_atom": 0.49, "mean_states_per_eV_per_atom_in_ranges_from_the_fermi_level": {"−1.5 to 0 eV": 0.72, "−0.3 to 0 eV": 0.64, "0 to 0.3 eV": 0.47, "0 to 1.5 eV": 0.6}, "shares_at_the_fermi_level_percent": {"Ba 5d": 42, "Al 3p": 29, "Ga 4p": 20, "the rest": 10}, "states_at_the_fermi_level_per_eV_per_atom_of_its_element": {"Ba 5d": 0.45, "Ga 4s": 0.006, "Ga 4p": 1.08, "Al 3p": 0.31}}, "ground_state": {"method": "r²SCAN", "program": "our DFT code", "energy_above_hull_meV_per_atom": 17, "magnetic_order": "ferromagnetic", "kind_of_order_is_decided_in_this_method": false}, "notes_on_the_results": {"notes": ["Within 1.5 eV of the Fermi level the density of states, per eV and atom and averaged over about 0.1 eV, is highest (0.93) at +0.80 eV. Within 1.5 eV of the Fermi level it is lowest (0.36) at +0.35 eV.", "The remaining notes are on the crystal's structure and ground state.", "The magnetic order is undecided, since the lowest states are too close to rank with confidence."]}, "run_times": {"this_property": ["Our DFT code, r²SCAN single point with density of states, 4 runs (11 atoms, 1,014-point k-mesh for the density of states, spin-polarised): from 84 s (196 k-points) to 2.2 min (500 k-points) on 16 vCPUs (AMD EPYC), summing to 7.0 min.", "Of these, the runs added for the analysis of the shells (methods run: r²SCAN) used 65 vCPU-minutes.", "Of these, the runs added for the analysis of the Fermi level (methods run: r²SCAN) used 48 vCPU-minutes.", "A calculation may also rest on runs that weren't added for it."]}}